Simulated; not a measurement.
{"formula": "C9H11Cd2NO13", "space_group": "P-1", "property": "band gap", "method": {"name": "HSE06, without phonons or spin–orbit coupling, but for the values that name the coupling", "program": "dft", "known_error": "In our tests on crystals other than halides to which it gave 4 to 6 eV, HSE06 missed 14 measured band gaps by 0.4 eV on average, nearly always too narrow, and 28 edges of absorption by as much, either way."}, "notes": ["HSE06's band edges were sought on its k-mesh, at points where the ground state's bands lie at or near their edges, and where its own levels pointed to a narrower gap. So a place that symmetry doesn't fix is usually taken from those bands, and is only rough.", "Coordinates of k are in the reciprocal axes of the conventional cell."], "values": {"band_gap_eV": 4.34, "gap_type": "indirect", "valence_top_at": "zone-boundary point k = (0, 0.5, −0.5)", "conduction_bottom_at": "zone-boundary point k = (0.5, 0, 0.5)", "least_direct_gap_eV": 4.48, "least_direct_gap_at": "near k = (0.33, 0.25, 0.5)", "band_gap_with_spin_orbit_eV": 4.34}, "structure": {"cell": {"a": 8.226, "b": 8.444, "c": 11.397, "alpha": 89.91, "beta": 69.97, "gamma": 67.08}, "sites": [["N", "2i", 0.238, 0.4476, 0.0107], ["H", "2i", 0.0182, 0.2031, 0.5582], ["H", "2i", 0.0043, 0.2875, 0.4311], ["H", "2i", 0.0321, 0.0349, 0.7181], ["H", "2i", 0.1643, 0.1334, 0.682], ["H", "2i", 0.2143, 0.8496, 0.8477], ["H", "2i", 0.2107, 0.3183, 0.5037], ["H", "2i", 0.2838, 0.9035, 0.5177], ["H", "2i", 0.3846, 0.8926, 0.3705], ["H", "2i", 0.4109, 0.2546, 0.5181], ["H", "2i", 0.4097, 0.1403, 0.3154], ["H", "2i", 0.4575, 0.0095, 0.8007], ["Cd", "2i", 0.2666, 0.1987, 0.1115], ["Cd", "2i", 0.353, 0.5576, 0.4034], ["C", "2i", 0.1838, 0.6125, 0.7129], ["C", "2i", 0.2075, 0.5976, 0.8376], ["C", "2i", 0.2124, 0.2937, 0.8444], ["C", "2i", 0.2156, 0.4539, 0.9005], ["C", "2i", 0.2221, 0.7353, 0.8931], ["C", "2i", 0.2455, 0.7268, 0.0083], ["C", "2i", 0.2565, 0.5773, 0.063], ["C", "2i", 0.2599, 0.8784, 0.0643], ["C", "2i", 0.3019, 0.5493, 0.1795], ["O", "2i", 0.0219, 0.6882, 0.4781], ["O", "2i", 0.0199, 0.6735, 0.7115], ["O", "2i", 0.113, 0.9961, 0.1429], ["O", "2i", 0.1239, 0.0556, 0.6446], ["O", "2i", 0.2023, 0.2952, 0.7372], ["O", "2i", 0.2268, 0.1694, 0.9075], ["O", "2i", 0.312, 0.4119, 0.225], ["O", "2i", 0.345, 0.2932, 0.4589], ["O", "2i", 0.333, 0.6661, 0.2249], ["O", "2i", 0.3338, 0.5765, 0.6156], ["O", "2i", 0.3792, 0.8229, 0.4395], ["O", "2i", 0.4107, 0.0524, 0.2588], ["O", "2i", 0.4148, 0.8925, 0.0201]], "relaxed_in": "r²SCAN+rVV10", "starting_structure": "a measured one from the Crystallography Open Database"}, "ground_state": {"method": "r²SCAN+rVV10", "program": "dft", "energy_above_hull_meV_per_atom": 102, "band_gap_eV": 3.28, "magnetic_order": "none"}, "notes_on_the_results": {"notes": ["Spin–orbit coupling doesn't change the gap in r²SCAN on this structure, and so is taken not to change HSE06's."]}, "run_times": {"this_property": ["HSE06 single point with band energies (72 atoms, 12 k-points, bands at 7 k-points): 52 s on 32 vCPUs (AMD EPYC).", "r²SCAN single point, 2 runs (72 atoms): 13 s (18 k-points) and 24 s (60 k-points) on 16 vCPUs (AMD EPYC).", "r²SCAN single point with band energies, 3 runs (72 atoms, 18 k-points): from 15 s (bands at 15 k-points) to 48 s (bands at 84 k-points) on 16 vCPUs (AMD EPYC), summing to 93 s.", "r²SCAN+SOC single point with band energies (72 atoms, 18 k-points, with a search for the band edges over many further k-points): 53 s on 16 vCPUs (AMD EPYC).", "Together these used 77 vCPU-minutes.", "Of these, the runs added for a study of the band edges with spin–orbit coupling (methods run: r²SCAN, r²SCAN+SOC) used 49 vCPU-minutes.", "A calculation may also rest on runs that weren't added for it."]}}